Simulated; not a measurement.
{"formula": "CaMg2", "space_group": "P6_3/mmc", "property": "relaxed structure and formation energy", "method": {"name": "r²SCAN", "program": "dft", "known_error": "On alloys and other crystals with few anions or none in our tests, it missed measured formation enthalpies by 0.05 eV per atom and volumes by 1.5% on average."}, "notes": ["A learned potential took the relaxation's first steps, and DFT finished it. No distortion of lower symmetry was looked for, except any that an order of spins or orbitals brings, so the crystal may be unstable against one.", "The hull is built from a list of measured and predicted phases of these elements, in the same method. Most of those were relaxed by a learned potential and then loosely by DFT, which in a few left the potential's cell as it was.", "The states at the Fermi level are averaged over about 0.1 eV.", "A label such as Mg1 counts that element's sites, in the structure's order.", "The formation energy is relative to fcc Ca and hcp Mg.", "The relaxed crystal is itself among the listed phases, one from the Materials Project."], "structure": {"cell": {"a": 6.232, "c": 10.084}, "sites": [["Ca", "4f", "1/3", "2/3", 0.0619], ["Mg", "2a", 0, 0, 0], ["Mg", "6h", 0.8315, 0.663, 0.25]], "relaxed_in": "r²SCAN", "before_relaxation": {"source": "a measured one from the Crystallography Open Database", "space_group": "P6_3/mmc", "cell": {"a": 6.261, "c": 10.157}, "sites": [["Ca", "4f", "1/3", "2/3", 0.0619], ["Mg", "2a", 0, 0, 0], ["Mg", "6h", 0.8313, 0.6626, 0.25]]}}, "values": {"formation_energy_eV_per_atom": -0.132, "energy_above_hull_meV_per_atom": 0, "cohesive_energy_eV_per_atom": 1.97, "band_gap_eV": 0.0, "states_at_fermi_level_per_eV_per_atom": 0.57, "unenhanced_sommerfeld_coefficient_mJ_per_K2_per_mol_of_atoms": 1.33, "density_g_per_cm3": 1.74, "volume_Å3_per_atom": 28.26, "magnetic_order": "none", "dimensions_of_bonding": 3, "is_polar": false, "nearest_neighbours_Å": {"Mg–Mg": 3.08, "Ca–Mg": 3.61}, "neighbours": {"Ca": "12 Mg (3 at 3.61 and 9 at 3.65 Å) and 4 Ca (1 at 3.79 and 3 at 3.81 Å)", "Mg1": "6 Mg at 3.11 Å and 6 Ca at 3.65 Å [icosahedron]", "Mg2": "6 Mg (2 at 3.08, 2 at 3.11 and 2 at 3.15 Å) and 6 Ca (2 at 3.61 and 4 at 3.65 Å) [icosahedron]"}, "lowest_mixture_of_other_formulas": [{"formula": "Ca6Mg23", "space_group": "Fm-3m", "share_of_atoms": 0.569, "formation_energy_eV_per_atom": -0.075, "structure_is_by_analogy": true}, {"formula": "CaMg", "space_group": "Pm-3m", "share_of_atoms": 0.431, "formation_energy_eV_per_atom": -0.081, "structure_is_from": "the Materials Project"}], "energy_above_that_mixture_meV_per_atom": -54}, "measured": ["Measured at an unlisted temperature: a = 6.261 Å and c = 10.157 Å (Amerioun et al., Inorganic Chemistry, 2003; COD 4313238). The relaxed volume is 1.6% smaller. In the measured cell, the relaxed fractional coordinates put every atom within 0.01 Å of its measured place.", "The measured enthalpy of formation is −0.136 eV per atom, by acid solution calorimetry, taken here to be of the form with space group P6_3/mmc (Davison and Smith, 1968).", "The measured bulk modulus is 31.5 GPa, from the elastic constants, on a single crystal (quoted by Xie et al., arXiv:2303.07325, 2023).", "The measured isotropic shear modulus is 21.3 GPa, from the elastic constants, on a single crystal (quoted by Xie et al., arXiv:2303.07325, 2023).", "The measured isotropic Poisson's ratio is 0.22, from the elastic constants, on a single crystal (quoted by Xie et al., arXiv:2303.07325, 2023).", "The measured melting point is 990 K (Agazhanov et al., 2024).", "The measured heat capacity is 24.98 ± 0.75 J/(K·mol of atoms), at 300 K, by differential scanning calorimetry (Samoshkin et al., 2023).", "The measured elastic constants are C₁₃ = 15 GPa, C₃₃ = 65.5 GPa and C₄₄ = 19.3 GPa, on a single crystal (quoted by Xie et al., arXiv:2303.07325, 2023).", "A measured enthalpy of formation is usually for about 298 K, and from the elements in their standard states. It includes zero-point motion and the heat that the compound and its elements take up from 0 K, which a calculated formation energy leaves out.", "Measured: formation enthalpy -39.4 kJ/mol (Laves phase, 298 K, acid solution calorimetry).", "Measured: formation enthalpy -39.4 kJ/mol (by acid solution calorimetry).", "Measured: formation enthalpy -0.13443 eV/atom (298 K).", "Measured: volume 28.62 Å³/atom (diffraction).", "Measured: volume 28.74 Å³/atom (293 K, diffraction)."], "notes_on_the_results": {"notes": ["Another structure of this formula, one from the Materials Project in space group Fd-3m, lies 4 meV per atom above the crystal, which counts as a tie, and has nearly the same volume.", "No lower state came from starting with parallel or opposed spins."]}, "run_times": {"relaxation_and_ground_state": ["r²SCAN single point, 8 runs (12 atoms): from 5 s (144 k-points, light settings) to 40 s (144 k-points, spin-polarised, light settings) on 4 vCPUs (AMD EPYC), summing to 3.0 min.", "r²SCAN single point, 2 runs (24 atoms, 72 k-points, spin-polarised, light settings): 47 to 53 s each on 16 vCPUs (AMD EPYC).", "r²SCAN relaxation, 2 runs (12 atoms): 13 s (144 k-points, 5 steps) and 13 s (320 k-points, 4 steps) on 16 vCPUs (AMD EPYC).", "r²SCAN single point with band energies (12 atoms, 196 k-points, bands at 88 k-points): 6 s on 16 vCPUs (AMD EPYC).", "Together these used 47 vCPU-minutes."]}}